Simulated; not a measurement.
{"formula": "KAsP2O8", "space_group": "R-3", "property": "Bader charges", "method": {"name": "r²SCAN, with Bader's analysis of the density", "program": "our DFT code", "known_error": "In our tests on over 100 crystals, our DFT code's and VASP's mean charges of an element differed by 0.01 e in the median, and by about 0.3 e at most, in perchlorates, where our DFT code's match a calculation with all the electrons."}, "notes": ["Sites are numbered by element in the order of the structure's list, and are given only where an element's atoms differ by 0.05 e or more.", "A Bader charge is not an oxidation state: in a salt it's usually smaller, and in an alloy it also counts how the atoms share the space.", "Our own script averages the atoms' charges, and gives any maximum of the density on a bond between two like atoms of a non-metal or metalloid to those atoms.", "The remaining notes are on the crystal's structure and ground state.", "The gap in r²SCAN is typically 20 to 30% too narrow, by our tests."], "values": {"mean_charges_e": {"K": 0.91, "As": 3.06, "P": 3.88, "O": -1.47}, "charges_of_unlike_sites_e": {"O1": -1.54, "O2": -1.44}, "mean_basin_volumes_Å3": {"K": 21.7, "As": 5.5, "P": 2.8, "O": 15.1}}, "structure": {"cell": {"a": 4.615, "c": 25.45}, "sites": [["K", "3a", 0, 0, 0], ["As", "3b", 0, 0, 0.5], ["P", "6c", 0, 0, 0.2312], ["O", "6c", 0, 0, 0.2893], ["O", "18f", 0.0008, 0.3714, 0.8756]], "relaxed_in": "r²SCAN", "starting_structure": "a calculated one from the Alexandria database"}, "ground_state": {"method": "r²SCAN", "program": "our DFT code", "energy_above_hull_meV_per_atom": 0, "magnetic_order": "none"}, "run_times": {"this_property": ["Our DFT code, r²SCAN single point with Bader charges (12 atoms, 256 k-points): 28 s on 4 vCPUs (Intel Xeon)."]}}